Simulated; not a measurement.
{"defect": "Sc in place of Al", "place": "0.5 Å into the amorphous Al₂O₃ from interface 2, amorphous InGaZnO₄ over amorphous Al₂O₃", "stack": "amorphous Al₂O₃ on amorphous InGaZnO₄", "series": ["an impurity on one Al site of amorphous Al₂O₃ (at atom Al181) in a stack of amorphous Al₂O₃ on amorphous InGaZnO₄, by its element"], "model": "The clean cell has 270 atoms and is 11.0 × 11.0 Å in the plane. It repeats 14 Å of amorphous InGaZnO₄ and 11 Å of amorphous Al₂O₃, with no vacuum. The periodic stack has 14 Å of amorphous InGaZnO₄ and 11 Å of amorphous Al₂O₃, with two abrupt interfaces and no hydrogen. Both glasses were melted and quenched together, with walls to keep their cations from mixing, on the learned potential NEP89, and then annealed on the learned potential PET-MAD, while a restraint kept the layers from polarising along the normal. This one was chosen from 8 that r²SCAN relaxed, by their energies, gaps, built-in fields and odd coordinations. r²SCAN aged it by keeping whichever of 630 local disturbances lowered it, and relaxed its atoms and its period at a fixed area. The disorder of so small a cell leaves a built-in field of about 0.4 V/nm in the amorphous InGaZnO₄, in r²SCAN. It is one model of many possible local structures.", "method": "Plane-wave PAW DFT in our DFT code, with waves that fade out about a cutoff of 510 eV and end at 561, the one k-point (¼, ¼, ¼) and 0.01 eV of Gaussian smearing. The meta-GGA r²SCAN and the screened hybrid HSE06 each relaxed all the atoms, at a fixed lattice. The learned potential PET-MAD, which knows no charge, relaxed 40 starts near this site and proposed 12 forms. Rough neutral single points, and then the relaxed states' orbitals, suggested which charges could be stable with the Fermi level between about -0.1 and 4.2 eV on HSE06's scale below. No charge past ±4 was tried, nor past ±2 in a cell that differs from the clean one only by an O atom or an added H. r²SCAN relaxed the likeliest forms, and some that were built by rule, with the charge 0 or −1. In each charge that it held, it also relaxed any new form among the lowest two that another learned potential found from those forms and 32 or more distortions. That search had two rounds, whose starts and forms are counted together, repeats included. The second had more and other distortions, and handed up to twice as many forms to r²SCAN. HSE06 relaxed the lowest of them and further starts, with the charge 0 or −1. Each charge's lowest state was then solved again, in every functional, with a free spin and a search for lower electronic states. A charge counts only if it stays at the defect. Its periodic images are removed by this study's own solution of Komsa and Pasquarello's model, with a Gaussian charge and a fitted dipole between layers of calculated permittivity, lined up at the far atoms. As a check, HSE06 relaxed each state again in a cell of twice the area, without that search. A layer's band edges are calculated apart, in the same functional on a k-mesh, and lined up by the potential at its inner atoms. They are the bulk material's, and lack a thin layer's confinement, though a monolayer's are those of the lone sheet. A crystal's have r²SCAN's shift from spin–orbit coupling, which nothing else has, and a glass's lie in the tails of its bands. No energy has vibrations or temperature.", "known_errors": "Against 10 measured levels of dangling bonds at Si and SiC under SiO₂, HSE06 was 0.58 eV off on average (28% of the gap). That failed our check, as it did no better between like cases than predicting no change. On Si its +1/0 levels were on average 0.31 eV too low (28%), and its 0/−1 levels 0.13 eV too high (12%). On SiC those of a C adatom over a second-layer C, which may not be the measured centre, were 2.01 eV too high (62%). Against 46 measured levels of main-group defects in bulk crystals, placed in the middle of such stacks' channels, HSE06 gave a value for 43, and was 0.13 eV off on average (7% of the gap). That missed our marks, but beat predicting no change between like cases. Against 24 measured levels of transition metals placed likewise, HSE06 was 0.18 eV off on average (13% of the gap). That passed our check. Against 9 measured levels in insulators, which are less surely assigned, HSE06 gave a value for 7, and was 0.54 eV off on average (8% of the insulator's calculated gap), mostly too low. That missed our marks, but beat predicting no change between like cases. Against 36 measured valence offsets at insulators, HSE06 was 0.73 eV off on average (36% of their size), mostly too low. That missed our marks, but beat predicting no change between like cases. HSE06's isotropic hyperfine couplings were a median of 22% from 9 measured ones. That missed our marks, but beat predicting no change between like cases. This stack's HSE06 barrier for holes from amorphous InGaZnO₄ into amorphous Al₂O₃, as a mean over its interfaces, is 1.21 eV (127%) under one laboratory's measurement, and has the opposite sign, so which side's band edge is the higher is probably wrong here. A 4×4 k-mesh moved r²SCAN's formation energies of seven defects by up to 0.03 eV (about 1%) in a stack on Si that is 12 Å wide, and a Si vacancy's by 0.18 eV (about 5%) in one of 11 Å. The search for forms had one round unless the method says two, and it can miss a lower one, above all in a glass. After one round, a harder search put some charge over 0.1 eV lower in r²SCAN in 18 of 70 random defects, by 0.55 eV on average (19% of those formation energies) and up to 1.3. After two, a third round did so in 8 of 50 others, by 0.47 eV on average (23% of those formation energies) and up to 1.0. A state with fewer than two unpaired electrons had our DFT code's light search for lower electronic states, and its standard one lowered none of 180 such states. In 139 defects, VASP's r²SCAN levels on the same structures differed by 0.02 eV on average (0.8% of the first layer's HSE06 gap).", "notes": ["None of the other charges that were tried gave HSE06 a deep level in that range. This cell can't show a shallow level.", "The defect may have further levels in its own layer's wider gap, since a charge whose orbital lies in the bands of amorphous InGaZnO₄ can't be kept on it here.", "In HSE06 the valence band of amorphous Al₂O₃ reaches into the gap of amorphous InGaZnO₄, to 0.15 eV, so a level or a Fermi level under that lies in that band."], "conventions": "Edges, levels and orbitals count from each functional's own valence edge of amorphous InGaZnO₄, where that layer comes nearest to the defect. A formation energy has the Fermi level there, and exchanges atoms with hcp Sc and fcc Al. A solid element has its r²SCAN structure, a dense k-mesh, and no spin unless it's Cr, Mn, Fe, Co or Ni. A hybrid's energy for a metal is a doubtful zero, as the program often warned there of an unstable state, and its search lowered Co and Ni by 0.1 to 0.3 eV an atom. Atoms keep their numbers in the clean stack. The near atoms' places count from the defect's centre, with z across the layers. Each is at its periodic image nearest that, so a bond may cross the cell's edge. An IAO charge is an atom's charge in our DFT code's intrinsic atomic orbitals.", "the_site_in_the_clean_stack_in_HSE06": {"atoms": [{"atom": "Al181", "bonds_angstrom": ["O 1.728", "O 1.745", "O 1.775", "O 1.779"], "bond_angles_degrees": [103.2, 106.9, 107.5, 108.1, 113.4, 117.9], "iao_charge": 1.31}]}, "band_edges_eV": {"HSE06": {"amorphous InGaZnO₄": {"valence": 0.0, "conduction": 2.62}, "amorphous Al₂O₃": {"valence": 0.15, "conduction": 5.59}}, "HISS": {"amorphous InGaZnO₄": {"valence": 0.0, "conduction": 3.55}, "amorphous Al₂O₃": {"valence": 0.08, "conduction": 6.59}}, "TASK": {"amorphous InGaZnO₄": {"valence": 0.0, "conduction": 2.47}, "amorphous Al₂O₃": {"valence": 0.05, "conduction": 6.16}}, "r²SCAN": {"amorphous InGaZnO₄": {"valence": 0.0, "conduction": 1.51}, "amorphous Al₂O₃": {"valence": 0.12, "conduction": 4.49}}}, "lowest held charges as the Fermi level rises through the gap of amorphous InGaZnO₄": {"HSE06": ["0"], "HISS": ["0"], "TASK": ["0"], "r²SCAN": ["0"]}, "charge_states": [{"charge": "0", "formation_energy_eV": {"HSE06": -0.41, "HISS": -0.43, "r²SCAN": -0.31}, "in_HSE06": {"net_spin_moment_mu_B": 0, "atoms": [{"atom": "Sc271", "bonds_angstrom": {"O135": 1.908, "O114": 1.969, "O194": 1.976, "O208": 1.982, "O73": 2.382}, "iao_charge": 1.37}], "new_bonds_angstrom": {"O73–Sc271": 2.38, "O114–Sc271": 1.97, "O135–Sc271": 1.91, "O194–Sc271": 1.98, "O208–Sc271": 1.98}, "largest_move_of_a_host_atom_angstrom": {"within 5 Å": 0.35, "beyond": 0.09}, "included_correction_for_periodic_images_eV": 0.0, "near_atoms_angstrom": {"Sc271": [0.0, 0.0, 0.0], "O135": [-0.85, -1.06, 1.33], "O114": [1.16, 1.44, 0.69], "O194": [1.24, -1.18, -0.98], "O208": [-1.3, 1.17, -0.92], "O73": [-1.29, -1.45, -1.38], "Al166": [-2.4, -0.12, -1.51], "Al160": [0.11, -2.44, -1.44], "Al177": [2.86, -0.72, -1.42], "Zn46": [0.4, 3.13, 1.13], "Al185": [-1.18, 2.85, -1.46], "In28": [2.92, 0.95, 1.55], "O267": [2.54, 0.91, -2.17], "In32": [-2.99, -0.71, 1.6], "Ga5": [-0.89, -2.93, 1.66], "Al158": [1.09, 1.49, -3.02], "O89": [0.13, -3.61, -0.07]}}, "change of HSE06's formation energy in a cell of twice the area, eV": -0.01, "higher_forms_without_the_electronic_search": {"r²SCAN": [{"eV_higher": 0.64, "net_spin_moment_mu_B": 0, "new_bonds_angstrom": {"Zn46–O208": 2.06, "O73–Al151": 1.95, "O82–Al176": 2.12, "O86–Al185": 2.2, "O89–Sc271": 2.61, "O93–Sc271": 2.1, "O114–Sc271": 1.95, "O135–Sc271": 1.95, "O139–Al141": 2.08, "Al170–O222": 2.01, "Al187–O249": 1.88, "O194–Sc271": 2.0}, "broken_bonds_angstrom": {"In27–O198": 2.72, "Zn46–O92": 3.6, "O82–Al149": 2.66, "O97–Al187": 2.74, "Al151–O233": 2.58, "Al165–O222": 2.88}}, {"eV_higher": 0.82, "net_spin_moment_mu_B": 0, "new_bonds_angstrom": {"In39–O117": 2.28, "Zn46–O77": 2.18, "Zn46–O128": 1.95, "O65–Sc271": 2.23, "O86–Al185": 2.29, "O109–Sc271": 2.65, "O114–Sc271": 1.98, "O135–Sc271": 1.99, "O136–Sc271": 2.32, "Al158–O194": 2.14, "O208–Sc271": 2.02}, "broken_bonds_angstrom": {"Ga5–O96": 2.78, "In22–O65": 2.73, "In25–O117": 2.51, "In39–O72": 3.12, "Zn46–O65": 2.91, "Zn46–O136": 3.33, "O89–Al143": 2.99}}, {"eV_higher": 0.87, "net_spin_moment_mu_B": 0, "new_bonds_angstrom": {"O73–Al151": 1.78, "O73–Sc271": 2.29, "O86–Al185": 1.95, "O108–Al166": 1.91, "O114–Sc271": 2.02, "O135–Sc271": 1.91, "Al146–O213": 2.22, "Al165–O269": 2.06, "Al187–O249": 2.07, "O194–Sc271": 1.99, "O208–Sc271": 1.99}, "broken_bonds_angstrom": {"O73–Al166": 3.01, "O125–Al151": 2.6, "Al151–O233": 3.06, "Al162–O269": 2.49}}, {"eV_higher": 0.94, "net_spin_moment_mu_B": 0, "new_bonds_angstrom": {"O73–Sc271": 2.43, "O114–Sc271": 1.98, "O135–Sc271": 1.89, "Al160–O236": 1.88, "O194–Sc271": 1.99, "O208–Sc271": 2.01}, "broken_bonds_angstrom": {"O89–Al160": 3.31, "Al150–O236": 2.89}}]}}], "to_add_to_HSE06's_formation_energies_eV": {"with Al from amorphous Al₂O₃ that is in equilibrium with the element O": -7.49}, "charges_tried_and_not_held": {"HSE06": {"−1": "an electron lay in the stack's own empty states, wholly or in part"}, "r²SCAN": {"−1": "an electron lay in the stack's own empty states, wholly or in part"}}, "agreement_of_the_functionals": {"formation_energies_of_one_sign": "1 of 1"}, "run_times": ["r²SCAN relaxation in our DFT code, 6 runs (270 atoms): 71 to 263 s each on 16 vCPUs (AMD EPYC, Intel Xeon).", "search of the defect's forms with the learned potential PET-MAD, 2 runs (270 atoms): 262 to 270 s each on 16 vCPUs (AMD EPYC, Intel Xeon).", "r²SCAN single point with a search for lower states in our DFT code (270 atoms): 135 s on 16 vCPUs (AMD EPYC).", "r²SCAN rough single points on the proposed forms in our DFT code, 4 runs (270 atoms): 67 to 179 s each on 16 vCPUs (AMD EPYC, AMD EPYC 9755, Intel Xeon Platinum 8124M).", "relaxations with a learned potential, and not DFT, 2 runs (270 atoms): 8 to 14 s each on one shared H100.", "r²SCAN single point with a search for lower states in our DFT code (270 atoms): 15 s on one H100.", "r²SCAN relaxation in our DFT code, 4 runs (270 atoms): 13 to 19 s each on one H100.", "HSE06 relaxation in our DFT code (270 atoms): 19 s on one H200.", "HSE06 single point with a search for lower states in our DFT code (270 atoms): 35 s on one H200.", "HSE06 relaxation in our DFT code, 3 runs (270 to 540 atoms): 16 to 46 s each on one H100.", "HSE06 single point with a search for lower states in our DFT code (270 atoms): 38 s on one H100.", "HISS single point with a search for lower states in our DFT code, 2 runs (270 atoms): 63 to 91 s each on one H100.", "TASK single point with a search for lower states in our DFT code (270 atoms): 15 s on one H100.", "TASK single point with a search for lower states in our DFT code (270 atoms): 129 s on 16 vCPUs (AMD EPYC).", "HSE06 relaxation in our DFT code (540 atoms): 555 s on 60 vCPUs (Intel Xeon)."]}